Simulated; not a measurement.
{"film": "amorphous Ta₂O₅", "guest": "Mo", "method": "Plane-wave PAW DFT in our DFT code, at Γ, in fixed periodic cells with one added atom of the guest. Many starts were proposed by a learned potential, and r²SCAN found every structure here, with a cutoff of 330 eV, coarse grids and a held total spin. Energies are single points at those structures, with a free spin and the program's search for lower electronic states, in r²SCAN, r²SCAN+rVV10 and PBEsol at 570 eV, and in HSE06 and DD-PBE0 at 510 eV. (The cutoffs are smooth, and the program's warnings quote their upper ends, 10% higher.) Another method may prefer another site, spin or path than r²SCAN's. DD-PBE0 is PBE0 with 1/ε∞ of exact exchange, here 0.23. A full shell with a wide gap was tested for a magnetic state only in r²SCAN. There is no spin–orbit coupling, and no thermal or zero-point term. A cell's highest filled and lowest empty Kohn–Sham levels are given where they lie at the guest, shifted for its images, which can put them outside the gap.", "cells": "The film is modelled by 6 periodic cells, with no surface, which were chosen from 8 for a low energy and a wide gap. First the learned potential PET-MAD-S 1.6 quenched them from the melt at a median rate of about 70 K/ps, with springs to keep hot anions from pairing. r²SCAN, in an earlier build of our DFT code, then aged each by keeping whichever of over 100 local disturbances lowered it, and r²SCAN+rVV10 relaxed it to zero stress. This record uses 3 of them.", "check_against_measurements": "We found no measured energy of solution or charge level to check these against. Ten ions' bonds in silica, two silicate glasses and As₂Se₃ were a mean of 3.7% from those in X-ray absorption, and mostly too long, which missed our mark of 3%. The measured ions have compensating charges nearby, which these lack, and six are in a glass of another composition.", "known_errors": "Cells scatter by a median 0.14 eV, and in 10 trials another seed's first search moved the stablest energy by a mean of 0.15 eV (each about 6% of a typical one), and at worst by 0.65 eV. In cells four times as large, 9 energies at charge +1 moved by a mean of 0.02 eV (about 1%), 16 at +2 by 0.10 eV (2%), and 10 at higher charges by 0.25 eV (5%), and at worst by 0.53 eV. About a tenth of charged sites have a potential that is centred away from the guest, and can be further off. VASP's r²SCAN, at the same structures, differed from 21 energies of solution by a mean of 0.04 eV (1.5%). A search twice as hard found a site over 0.1 eV lower for 16 of 81 charges, and ended that much higher for 3. Real films have rarer and deeper sites, and other defects, than a few small cells do, and their density may differ.", "film_alone": {"atoms_in_a_cell": {"O": 75, "Ta": 30}, "density_g_per_cm3": 7.82, "r²SCAN_permittivity_at_Γ_as_a_median_of_three_cells": {"static": 22.33, "optical": 4.35}, "gap_at_Γ_eV": {"r²SCAN": 3.74, "r²SCAN+rVV10": 3.73, "PBEsol": 3.27, "HSE06": 4.81, "DD-PBE0": 5.39}}, "definitions": "An energy of solution is that of moving one atom from its own crystal (bcc Mo, relaxed in each semilocal method on a dense mesh), or from the vacuum, to the lowest site found in a cell. Any electrons go to or from the middle of that method's gap. A real contact sets another Fermi level, and each eV higher adds the charge × 1 eV, so a negative energy needn't mean that the metal dissolves. A charge is the whole cell's, and needn't be the guest's oxidation state. Its images are corrected by Kumagai and Oba's scheme. Charges from 0 to +6 were tried. A learned potential relaxed over 100 starts in a cell, in its voids and its bonds, and at each charge r²SCAN relaxed the lowest few and some others. In cell 1 r²SCAN also started from low sites found there for W, Sn and Au. In cell 2 r²SCAN also started from low sites found there for In and W. In cell 3 r²SCAN also started from low sites found there for W and Ta. The guest replaces no atom, so a slow reaction with the film could end lower. A charge has values only if r²SCAN leaves no loose electron, hole or spin in the film in at least half of the cells, though the film's own bonds may take up or give a pair of electrons. A level under 0 or over the gap lies in a band. Two of the film's atoms count as bonded up to 0.33 Å over their covalent radii's sum, unless both are Si, Ge, B or P and they share two or more N, O or C neighbours. A bond is listed as broken or made only if their distance also changes by over 0.5 Å, and a metal's contacts with metals, Si or Ge aren't listed.", "stablest_charge_at_mid-gap": {"r²SCAN": "+5", "r²SCAN+rVV10": "+5", "PBEsol": "+5", "HSE06": "+5", "DD-PBE0": "+5"}, "its_mean_energy_of_solution_eV": {"from_its_crystal": {"r²SCAN": -2.24, "r²SCAN+rVV10": -2.37, "PBEsol": -1.91}, "from_the_free_atom": {"r²SCAN": -7.86, "r²SCAN+rVV10": -8.36, "PBEsol": -9.03, "HSE06": -8.36, "DD-PBE0": -8.35}}, "references'_moments_μB": {"the_free_atom": 6.0}, "mean_charge_levels_over_the_valence_edge_eV": {"r²SCAN": {"+6/+5": 1.63, "+5/+4": 2.17, "+4/+3": 2.66, "+3/+2": 2.97, "+2/+1": 3.0, "+1/0": 3.39}, "r²SCAN+rVV10": {"+6/+5": 1.62, "+5/+4": 2.17, "+4/+3": 2.66, "+3/+2": 2.97, "+2/+1": 2.99, "+1/0": 3.37}, "PBEsol": {"+6/+5": 1.6, "+5/+4": 2.15, "+4/+1": 2.52, "+1/0": 3.0}, "HSE06": {"+6/+5": 2.13, "+5/+4": 2.76, "+4/+3": 3.35, "+3/+2": 3.75, "+2/+1": 3.9, "+1/0": 4.26}, "DD-PBE0": {"+6/+5": 2.43, "+5/+4": 3.06, "+4/+3": 3.64, "+3/+2": 4.02, "+2/+1": 4.15, "+1/0": 4.53}}, "methods_agree_on": {"the_stablest_charge": true, "the_sign_from_its_crystal": true, "the_sign_from_the_free_atom": true}, "by_charge": {"0": {"mean_from_its_crystal_eV": {"r²SCAN+rVV10": 2.46, "PBEsol": 2.61}, "mean_from_the_free_atom_eV": {"r²SCAN+rVV10": -3.52, "PBEsol": -4.5, "HSE06": -2.38, "DD-PBE0": -2.43}, "r²SCAN_lowest_sites": {"cell 1": {"film's_bonds_changed": "none", "neighbours_Å": "O 2.10, O 2.16, O 2.17, O 2.17, Ta 2.53", "guest's_Bader_charge_e": 1.13, "cell's_moment_μB": 2.0, "guest's_Hirshfeld_moment_μB": 1.68, "highest_filled_level": {"over_the_film's_valence_edge_eV": 2.79, "share_on_the_guest": 0.68}}, "cell 2": {"from_its_crystal_eV": 2.73, "film's_bonds_changed": "none", "neighbours_Å": "O 2.13, O 2.13, O 2.15, O 2.19, O 2.20, O 2.23, Ta 2.59, Ta 2.63", "guest's_Bader_charge_e": 1.31, "cell's_moment_μB": 0, "highest_filled_level": {"over_the_film's_valence_edge_eV": 2.83, "share_on_the_guest": 0.46}}, "cell 3": {"from_its_crystal_eV": 2.43, "film's_bonds_changed": {"broken": {"Ta–O": 2}, "made": {"Ta–O": 2}}, "neighbours_Å": "O 2.07, O 2.17, O 2.22, O 2.25, O 2.27, O 2.35, Ta 2.54", "guest's_Bader_charge_e": 1.28, "cell's_moment_μB": 0, "highest_filled_level": {"over_the_film's_valence_edge_eV": 3.08, "share_on_the_guest": 0.5}, "atoms_within_3.6_Å_of_the_guest_xyz": "O 1.66 -0.31 -1.20; O -2.02 0.03 -0.78; O -0.23 -1.99 0.96; O 0.19 1.98 -1.04; O -1.05 0.73 1.88; O 1.61 -0.18 1.70; Ta -1.69 -1.87 -0.34; Ta 0.41 -0.92 -2.59; Ta 0.51 0.92 3.11; O -1.01 -2.27 -2.21; O 1.66 2.15 1.93; O 0.00 0.73 -3.29; Ta -1.15 3.28 -0.34; O -2.49 2.50 0.68"}}}, "+1": {"mean_from_its_crystal_eV": {"r²SCAN+rVV10": 0.96, "PBEsol": 1.25}, "mean_from_the_free_atom_eV": {"r²SCAN": -4.53, "r²SCAN+rVV10": -5.03, "PBEsol": -5.87, "HSE06": -4.23, "DD-PBE0": -4.27}, "r²SCAN_lowest_sites": {"cell 1": {"charge_correction_in_that_eV": 0.11, "film's_bonds_changed": "none", "neighbours_Å": "O 2.04, O 2.07, O 2.12, O 2.12, O 2.29", "guest's_Bader_charge_e": 1.48, "cell's_moment_μB": 1.0, "guest's_Hirshfeld_moment_μB": 0.98, "highest_filled_level": {"over_the_film's_valence_edge_eV": 2.42, "share_on_the_guest": 0.39}}, "cell 2": {"from_its_crystal_eV": 1.41, "charge_correction_in_that_eV": 0.09, "film's_bonds_changed": "none", "neighbours_Å": "O 2.09, O 2.12, O 2.12, O 2.14, O 2.17, O 2.18, Ta 2.57, Ta 2.60", "guest's_Bader_charge_e": 1.52, "cell's_moment_μB": 1.0, "guest's_Hirshfeld_moment_μB": 0.83, "highest_filled_level": {"over_the_film's_valence_edge_eV": 2.57, "share_on_the_guest": 0.42}, "atoms_within_3.6_Å_of_the_guest_xyz": "O 2.05 0.41 -0.16; O -0.11 1.94 -0.85; O 0.12 -0.47 -2.07; O -2.04 0.64 0.12; O 0.33 0.70 2.03; O -0.23 -2.01 0.83; Ta -1.25 0.92 -2.04; Ta 1.13 2.24 0.68; Ta 1.40 -2.77 0.00; O 2.21 -1.84 -1.48"}, "cell 3": {"from_its_crystal_eV": 0.83, "charge_correction_in_that_eV": 0.09, "film's_bonds_changed": {"broken": {"Ta–O": 2}, "made": {"Ta–O": 2}}, "neighbours_Å": "O 2.07, O 2.15, O 2.18, O 2.19, O 2.26, O 2.29, Ta 2.57", "guest's_Bader_charge_e": 1.48, "cell's_moment_μB": 1.0, "guest's_Hirshfeld_moment_μB": 0.89, "highest_filled_level": {"over_the_film's_valence_edge_eV": 2.34, "share_on_the_guest": 0.42}, "atoms_within_3.6_Å_of_the_guest_xyz": "O 1.58 -0.36 -1.29; O -0.24 -1.96 0.85; O -1.05 0.70 1.79; O -2.02 0.04 -0.85; O 0.17 1.99 -1.05; O 1.60 -0.19 1.63; Ta -1.72 -1.86 -0.41; Ta 0.41 -0.95 -2.73; Ta 0.52 0.92 3.06; O 1.67 2.15 1.88; O -1.00 -2.27 -2.27; O -0.08 0.70 -3.31; Ta -1.15 3.33 -0.38; O -2.48 2.50 0.61"}}}, "+2": {"mean_from_its_crystal_eV": {"r²SCAN": -0.05, "r²SCAN+rVV10": -0.17, "PBEsol": 0.62}, "mean_from_the_free_atom_eV": {"r²SCAN": -5.66, "r²SCAN+rVV10": -6.15, "PBEsol": -6.49, "HSE06": -5.73, "DD-PBE0": -5.72}, "r²SCAN_lowest_sites": {"cell 1": {"from_its_crystal_eV": -0.33, "charge_correction_in_that_eV": 0.35, "film's_bonds_changed": "none", "neighbours_Å": "O 2.05, O 2.08, O 2.13, O 2.15, O 2.16, O 2.21", "guest's_Bader_charge_e": 1.79, "cell's_moment_μB": 2.0, "guest's_Hirshfeld_moment_μB": 1.69, "highest_filled_level": {"over_the_film's_valence_edge_eV": 2.11, "share_on_the_guest": 0.37}, "atoms_within_3.6_Å_of_the_guest_xyz": "O 0.75 1.43 1.26; O -1.15 -1.40 -1.02; O 1.36 -1.64 0.11; O -0.51 -0.62 2.00; O 1.14 1.37 -1.22; O -1.27 1.72 -0.55; Ta 0.64 -1.88 -1.75; Ta 0.38 2.97 -0.03; Ta 0.63 0.76 3.05; O 1.40 -0.67 -2.88; Ta -2.43 -1.11 2.37"}, "cell 2": {"from_its_crystal_eV": 0.27, "charge_correction_in_that_eV": 0.3, "film's_bonds_changed": "none", "neighbours_Å": "O 2.11, O 2.15, O 2.18, O 2.19", "guest's_Bader_charge_e": 1.53, "cell's_moment_μB": 4.0, "guest's_Hirshfeld_moment_μB": 3.29, "highest_filled_level": {"over_the_film's_valence_edge_eV": 1.81, "share_on_the_guest": 0.67}, "atoms_within_3.6_Å_of_the_guest_xyz": "O 0.73 -1.31 -1.49; O -0.47 1.54 1.43; O 1.92 -0.48 0.93; O -1.83 -0.47 -1.10; O -0.44 -2.36 1.54; Ta 1.59 -2.15 1.71; O 0.08 3.14 -0.80; Ta -1.01 -1.94 -2.46; O 2.85 2.00 0.35; O 0.67 -1.14 3.33"}, "cell 3": {"from_its_crystal_eV": -0.09, "charge_correction_in_that_eV": 0.35, "film's_bonds_changed": "none", "neighbours_Å": "O 2.08, O 2.08, O 2.11, O 2.12, O 2.17, O 2.17, Ta 2.58", "guest's_Bader_charge_e": 1.76, "cell's_moment_μB": 2.0, "guest's_Hirshfeld_moment_μB": 1.61, "highest_filled_level": {"over_the_film's_valence_edge_eV": 2.08, "share_on_the_guest": 0.4}, "atoms_within_3.6_Å_of_the_guest_xyz": "O -1.56 0.86 -1.07; O -1.02 -1.76 -0.44; O 1.86 -0.73 0.65; O -0.50 0.70 1.94; O 0.77 -0.59 -1.94; O 1.32 1.69 -0.35; Ta 0.11 1.49 -2.10; Ta 2.64 1.29 0.89; Ta -0.05 -2.42 -1.99; O -2.61 -1.46 1.69; Ta -1.82 -0.38 3.00; O -0.27 -1.75 3.06; O 2.14 0.91 2.66"}}}, "+3": {"mean_from_its_crystal_eV": {"r²SCAN": -1.14, "r²SCAN+rVV10": -1.27, "PBEsol": -0.51}, "mean_from_the_free_atom_eV": {"r²SCAN": -6.76, "r²SCAN+rVV10": -7.26, "PBEsol": -7.63, "HSE06": -7.07, "DD-PBE0": -7.04}, "r²SCAN_lowest_sites": {"cell 1": {"from_its_crystal_eV": -1.4, "charge_correction_in_that_eV": 0.52, "film's_bonds_changed": {"broken": {"Ta–O": 13}, "made": {"Ta–O": 17}}, "neighbours_Å": "O 1.96, O 1.99, O 2.01, O 2.09, O 2.14, O 2.22", "guest's_Bader_charge_e": 2.12, "cell's_moment_μB": 3.0, "guest's_Hirshfeld_moment_μB": 2.17, "highest_filled_level": {"over_the_film's_valence_edge_eV": 2.26, "share_on_the_guest": 0.61}, "atoms_within_3.6_Å_of_the_guest_xyz": "O -1.06 -0.31 1.62; O -1.35 1.34 -0.58; O 0.76 1.48 1.12; O -0.91 -1.51 -1.12; O 1.37 -1.64 0.13; O 1.14 -0.06 -1.90; Ta 1.04 -2.09 -1.83; Ta 0.98 3.13 0.44; O 2.84 1.68 -0.51; Ta -2.42 -1.24 -2.25; O 1.06 3.00 -1.59; Ta 2.21 1.50 -2.37"}, "cell 2": {"from_its_crystal_eV": -1.14, "charge_correction_in_that_eV": 0.54, "film's_bonds_changed": {"broken": {"Ta–O": 10}, "made": {"Ta–O": 8}}, "neighbours_Å": "O 1.99, O 2.04, O 2.04, O 2.15, O 2.20, O 2.22", "guest's_Bader_charge_e": 2.05, "cell's_moment_μB": 3.0, "guest's_Hirshfeld_moment_μB": 2.25, "highest_filled_level": {"over_the_film's_valence_edge_eV": 1.95, "share_on_the_guest": 0.6}, "atoms_within_3.6_Å_of_the_guest_xyz": "O 0.50 -0.79 -1.75; O -1.59 0.80 -1.00; O -1.44 -1.14 0.89; O 1.36 -1.18 1.17; O -0.74 1.25 1.66; O 0.63 2.01 -0.71; O 3.03 0.72 0.20; Ta -1.19 2.80 -1.20; Ta -2.34 0.04 2.30; O 1.77 2.30 1.81; Ta -1.43 -3.12 0.76; Ta 0.41 1.53 3.14; Ta 2.40 2.61 -0.15; O -0.62 -0.34 3.49; Ta 2.98 -0.23 1.98"}, "cell 3": {"from_its_crystal_eV": -0.89, "charge_correction_in_that_eV": 0.69, "film's_bonds_changed": "none", "neighbours_Å": "O 2.03, O 2.08, O 2.08, O 2.08, O 2.12, O 2.18", "guest's_Bader_charge_e": 2.0, "cell's_moment_μB": 3.0, "guest's_Hirshfeld_moment_μB": 2.22, "highest_filled_level": {"over_the_film's_valence_edge_eV": 1.58, "share_on_the_guest": 0.61}, "atoms_within_3.6_Å_of_the_guest_xyz": "O -0.98 -1.69 -0.54; O 1.89 -0.62 0.59; O -0.46 0.74 1.89; O -1.41 0.98 -1.17; O 1.17 1.73 -0.38; O 0.77 -0.44 -1.99; Ta 0.14 1.64 -2.32; Ta 2.63 1.44 0.76; Ta 0.03 -2.31 -2.10; O -2.57 -1.35 1.57; O -0.24 -1.68 2.96; Ta -1.80 -0.31 2.92; O 2.19 1.07 2.55; Ta 2.55 -2.33 0.86; O 1.72 -3.02 -0.85"}}}, "+4": {"mean_from_its_crystal_eV": {"r²SCAN": -1.94, "PBEsol": -1.4}, "mean_from_the_free_atom_eV": {"r²SCAN": -7.55, "r²SCAN+rVV10": -8.05, "PBEsol": -8.52, "HSE06": -8.01, "DD-PBE0": -7.99}, "r²SCAN_lowest_sites": {"cell 1": {"charge_correction_in_that_eV": 0.93, "film's_bonds_changed": {"broken": {"Ta–O": 13}, "made": {"Ta–O": 17}}, "neighbours_Å": "O 1.84, O 1.89, O 2.10, O 2.12, O 2.12, O 2.15", "guest's_Bader_charge_e": 2.36, "cell's_moment_μB": 2.0, "guest's_Hirshfeld_moment_μB": 1.51, "highest_filled_level": {"over_the_film's_valence_edge_eV": 1.76, "share_on_the_guest": 0.61}, "lowest_empty_level": {"over_the_film's_valence_edge_eV": 2.87, "share_on_the_guest": 0.46}}, "cell 2": {"from_its_crystal_eV": -1.45, "charge_correction_in_that_eV": 0.96, "film's_bonds_changed": {"broken": {"Ta–O": 10}, "made": {"Ta–O": 8}}, "neighbours_Å": "O 1.85, O 1.98, O 2.02, O 2.07, O 2.14, O 2.27", "guest's_Bader_charge_e": 2.35, "cell's_moment_μB": 2.0, "guest's_Hirshfeld_moment_μB": 1.53, "highest_filled_level": {"over_the_film's_valence_edge_eV": 1.64, "share_on_the_guest": 0.57}, "lowest_empty_level": {"over_the_film's_valence_edge_eV": 2.45, "share_on_the_guest": 0.51}}, "cell 3": {"from_its_crystal_eV": -2.31, "charge_correction_in_that_eV": 0.71, "film's_bonds_changed": {"broken": {"Ta–O": 4}, "made": {"Ta–O": 4}}, "neighbours_Å": "O 1.88, O 1.89, O 1.90, O 2.00, O 2.25", "guest's_Bader_charge_e": 2.4, "cell's_moment_μB": 2.0, "guest's_Hirshfeld_moment_μB": 1.49, "highest_filled_level": {"over_the_film's_valence_edge_eV": 1.81, "share_on_the_guest": 0.58}, "atoms_within_3.6_Å_of_the_guest_xyz": "O 0.27 -0.26 -1.84; O 1.60 0.44 0.91; O -1.59 -0.24 1.02; O -0.42 1.93 -0.32; O 0.08 -2.23 0.23; O 2.60 -1.51 -0.40; O -2.32 -2.00 -0.95; Ta 3.41 0.17 0.16; O -2.87 0.35 -1.97; Ta -2.98 0.63 1.87"}}}, "+5": {"mean_from_its_crystal_eV": {"r²SCAN": -2.24, "r²SCAN+rVV10": -2.37, "PBEsol": -1.91}, "mean_from_the_free_atom_eV": {"r²SCAN": -7.86, "r²SCAN+rVV10": -8.36, "PBEsol": -9.03, "HSE06": -8.36, "DD-PBE0": -8.35}, "r²SCAN_lowest_sites": {"cell 1": {"from_its_crystal_eV": -2.22, "charge_correction_in_that_eV": 1.45, "film's_bonds_changed": {"broken": {"Ta–O": 12}, "made": {"Ta–O": 17}}, "neighbours_Å": "O 1.72, O 1.87, O 2.01, O 2.11, O 2.13, O 2.14", "guest's_Bader_charge_e": 2.65, "cell's_moment_μB": 1.0, "guest's_Hirshfeld_moment_μB": 0.77, "highest_filled_level": {"over_the_film's_valence_edge_eV": 1.12, "share_on_the_guest": 0.56}, "lowest_empty_level": {"over_the_film's_valence_edge_eV": 2.18, "share_on_the_guest": 0.58}}, "cell 2": {"from_its_crystal_eV": -1.91, "charge_correction_in_that_eV": 1.19, "film's_bonds_changed": {"broken": {"Ta–O": 13}, "made": {"Ta–O": 15}}, "neighbours_Å": "O 1.75, O 1.84, O 1.96, O 1.98, O 2.17", "guest's_Bader_charge_e": 2.58, "cell's_moment_μB": 1.0, "guest's_Hirshfeld_moment_μB": 0.77, "highest_filled_level": {"over_the_film's_valence_edge_eV": 1.49, "share_on_the_guest": 0.57}, "lowest_empty_level": {"over_the_film's_valence_edge_eV": 2.59, "share_on_the_guest": 0.48}, "atoms_within_3.6_Å_of_the_guest_xyz": "O 1.37 1.04 -0.32; O 0.05 -1.27 1.33; O -1.60 -0.53 -1.00; O -1.01 1.37 1.01; O 0.95 -1.49 -1.25; O 2.54 -0.62 1.48; Ta -0.75 -2.20 -2.18; O -0.25 -0.55 -3.22; O 0.29 3.28 -0.38; O -3.26 0.31 1.07; Ta 1.79 -2.24 2.02; O 0.08 2.18 -2.74; O -1.44 -3.20 -0.62"}, "cell 3": {"from_its_crystal_eV": -2.59, "charge_correction_in_that_eV": 1.17, "film's_bonds_changed": {"broken": {"Ta–O": 4}, "made": {"Ta–O": 4}}, "neighbours_Å": "O 1.76, O 1.85, O 1.89, O 1.93, O 2.20", "guest's_Bader_charge_e": 2.66, "cell's_moment_μB": 1.0, "guest's_Hirshfeld_moment_μB": 0.75, "highest_filled_level": {"over_the_film's_valence_edge_eV": 1.33, "share_on_the_guest": 0.57}, "lowest_empty_level": {"over_the_film's_valence_edge_eV": 2.29, "share_on_the_guest": 0.53}}}}, "+6": {"mean_from_its_crystal_eV": {"r²SCAN": -2.0, "r²SCAN+rVV10": -2.12, "PBEsol": -1.88}, "mean_from_the_free_atom_eV": {"r²SCAN": -7.61, "r²SCAN+rVV10": -8.11, "PBEsol": -8.99, "HSE06": -8.09, "DD-PBE0": -8.09}, "r²SCAN_lowest_sites": {"cell 1": {"from_its_crystal_eV": -1.82, "charge_correction_in_that_eV": 2.13, "film's_bonds_changed": {"broken": {"Ta–O": 12}, "made": {"Ta–O": 17}}, "neighbours_Å": "O 1.72, O 1.77, O 1.93, O 1.97, O 2.17, O 2.17", "guest's_Bader_charge_e": 2.89, "cell's_moment_μB": 0, "lowest_empty_level": {"over_the_film's_valence_edge_eV": 1.77, "share_on_the_guest": 0.53}, "atoms_within_3.6_Å_of_the_guest_xyz": "O 1.02 1.10 0.84; O -1.15 -0.40 1.28; O 1.12 -1.56 -0.05; O -1.05 1.55 -0.61; O -1.02 -1.40 -1.30; O 0.95 0.02 -1.95; Ta 0.85 -2.07 -2.11; Ta 0.41 3.09 0.10; O 2.81 1.58 -0.81"}, "cell 2": {"from_its_crystal_eV": -1.97, "charge_correction_in_that_eV": 1.81, "film's_bonds_changed": {"broken": {"Ta–O": 15}, "made": {"Ta–O": 15}}, "neighbours_Å": "O 1.74, O 1.76, O 1.82, O 1.87, O 2.27", "guest's_Bader_charge_e": 2.82, "cell's_moment_μB": 0, "lowest_empty_level": {"over_the_film's_valence_edge_eV": 2.2, "share_on_the_guest": 0.52}, "atoms_within_3.6_Å_of_the_guest_xyz": "O 1.47 0.82 -0.41; O 0.19 -1.25 1.23; O -0.82 1.30 0.98; O -1.46 -0.50 -1.06; O 1.01 -1.55 -1.32; O 2.62 -0.63 1.57; Ta -0.66 -2.24 -2.23; O 0.42 3.20 -0.36; O -3.14 0.35 1.04; O -0.14 -0.60 -3.29; O 0.16 2.13 -2.74; O -1.37 -3.18 -0.64"}, "cell 3": {"from_its_crystal_eV": -2.21, "charge_correction_in_that_eV": 1.88, "film's_bonds_changed": {"broken": {"Ta–O": 4}, "made": {"Ta–O": 4}}, "neighbours_Å": "O 1.74, O 1.78, O 1.79, O 1.83, O 2.39", "guest's_Bader_charge_e": 2.89, "cell's_moment_μB": 0, "lowest_empty_level": {"over_the_film's_valence_edge_eV": 1.76, "share_on_the_guest": 0.52}, "atoms_within_3.6_Å_of_the_guest_xyz": "O 1.50 0.19 0.88; O 0.30 -0.46 -1.69; O -0.44 1.72 -0.25; O -1.43 -0.42 1.05; O 0.18 -2.36 0.27; O 2.72 -1.65 -0.29; O -2.24 -2.21 -0.84; O -2.73 0.13 -1.84; Ta -2.90 0.43 1.97"}}}}, "doubts": ["Some of these results are doubtful; see the notes after them."], "notes_on_the_results": {"doubts": ["At charge +2, the cells' sites rank quite differently in PBEsol than in r²SCAN, so the mean there is probably too high, and its levels unsure."]}, "run_times": ["the guest's starting places, by geometry alone, 3 runs: 7 to 8 s each on 4 vCPUs (AMD EPYC).", "relaxations with a learned potential, and not DFT, 42 runs (106 atoms): 3 to 40 s each on one shared H100.", "relaxations at each charge, in r²SCAN at the searches' cutoff, in our DFT code, 3 runs (106 atoms): 2,368 to 7,100 s each on 16 vCPUs (AMD EPYC, AMD EPYC 9755).", "relaxations at each charge, in r²SCAN at the searches' cutoff, in our DFT code, 24 runs (106 atoms): 347 to 3,076 s each on 4 vCPUs (AMD EPYC, Intel Xeon).", "relaxations of the film with the guest taken out, in r²SCAN at the searches' cutoff, in our DFT code, 7 runs (105 atoms): 242 to 1,106 s each on 4 vCPUs (AMD EPYC, Intel Xeon).", "single points in r²SCAN, with the search for lower states, in our DFT code, 7 runs (105 atoms): 144 to 1,342 s each on 8 vCPUs (AMD EPYC, AMD EPYC 9755, Intel Xeon).", "single points in r²SCAN, then r²SCAN+rVV10, then PBEsol, with the search for lower states, in our DFT code, 24 runs (105 to 106 atoms): 105 to 770 s each on 8 vCPUs (AMD EPYC, AMD EPYC 9755, Intel Xeon).", "single points in HSE06, then DD-PBE0, with the search for lower states, in our DFT code, 3 runs (105 atoms): 15 to 18 s each on one H200.", "single points in HSE06, then DD-PBE0, with the search for lower states, in our DFT code, 21 runs (106 atoms): 17 to 79 s each on one H100.", "the free atom in r²SCAN, in our DFT code (1 atoms): 24 s on 8 vCPUs (AMD EPYC).", "the free atom in r²SCAN+rVV10, in our DFT code (1 atoms): 32 s on 8 vCPUs (AMD EPYC).", "the free atom in PBEsol, in our DFT code (1 atoms): 15 s on 8 vCPUs (AMD EPYC).", "the free atom in HSE06, in our DFT code (1 atoms): 23 s on 8 vCPUs (AMD EPYC).", "the free atom in DD-PBE0, in our DFT code (1 atoms): 25 s on 8 vCPUs (AMD EPYC).", "the guest's own crystal, relaxed in r²SCAN, in our DFT code (1 atoms): 11 s on 8 vCPUs (AMD EPYC).", "the guest's own crystal, relaxed in r²SCAN+rVV10, in our DFT code (1 atoms): 14 s on 8 vCPUs (AMD EPYC).", "the guest's own crystal, relaxed in PBEsol, in our DFT code (1 atoms): 8 s on 8 vCPUs (AMD EPYC)."]}